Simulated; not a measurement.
{"formula": "Rb2UNpSe6", "space_group": "Fm-3m", "property": "Mössbauer parameters", "of": {"nucleus": "237Np"}, "method": {"name": "r²SCAN+rVV10", "program": "dft", "known_error": "In our tests its isomer shifts missed 6 measured ones by 6 mm/s on average, of a range of 92."}, "notes": ["The parameters are for atoms at rest. They are calculated with harder PAW data than usual. Velocities are for the γ ray of 59.54 keV.", "The isomer shift is against NpAl₂, from the density at the nucleus by a straight line that is fitted to the measured shifts of 6 sites. So few sites, of which only one is in a metal, make the known error itself unsure. The one of Np(VI) was missed by 16 mm/s when it was left out of the fit.", "The remaining notes are on the crystal's structure and ground state.", "A partly filled 5f shell has several states in r²SCAN, and a calculation can end in one that is up to 0.1 eV per atom above the lowest, with another gap and another ranking of the magnetic orders.", "The ground state's moments on uranium and neptunium are the spins alone, without the orbital moments that spin–orbit coupling brings. The real moments on uranium and neptunium, and their order, may be quite different, or they may vanish.", "r²SCAN puts the filled 5f levels of uranium and neptunium too high and the empty ones too low, so the real gap may be much wider than r²SCAN's.", "With spin–orbit coupling a gap in r²SCAN+rVV10 is usually too narrow, so it needn't be nearer the real one than the gap without.", "r²SCAN+rVV10 can choose the wrong magnetic order, or give one to a crystal that really has none."], "caution": "The crystal's structure or ground state is in some doubt; see the notes after the results.", "structure": {"cell": {"a": 10.848}, "sites": [["Rb", "8c", 0.25, 0.25, 0.25], ["U", "4a", 0, 0, 0], ["Np", "4b", 0.5, 0.5, 0.5], ["Se", "24e", 0.2455, 0, 0]], "relaxed_in": "r²SCAN+rVV10", "starting_structure": "a calculated one from the Alexandria database"}, "values": {"sites": {"Np": {"isomer_shift_mm_per_s": -2, "quadrupole_coupling_mm_per_s": 0}}}, "ground_state": {"method": "r²SCAN+rVV10", "program": "dft", "energy_above_hull_meV_per_atom": 79, "magnetic_order": "ferromagnetic", "kind_of_order_is_decided_in_this_method": false}, "notes_on_the_results": {"notes": ["No hyperfine field is given, since at Np it usually comes mostly from the 5f electrons' orbital moment, which needs spin–orbit coupling.", "The remaining notes are on the crystal's structure and ground state.", "The magnetic order is undecided, since the orders that were compared may have ended in different structures or states."]}, "run_times": {"this_property": ["r²SCAN+rVV10 single point with electric field gradients (10 atoms, 128 k-points, spin-polarised, 800 eV cutoff): 96 s on 16 vCPUs (AMD EPYC)."]}}